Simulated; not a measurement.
{"formula": "InSnTe3", "space_group": "C2/m", "property": "one free layer's structure and bands, and the energy to peel it off the crystal", "method": {"name": "r²SCAN+rVV10", "program": "dft", "known_error": "In our tests its exfoliation energies lay within the wide scatter of measurements for three crystals and 35% under the one measurement for a fourth, and of gapless layers only graphene has been compared, whose work function it put 0.3 eV too low."}, "notes": ["The layer's values leave out spin–orbit coupling.", "The layer was relaxed with about 14 Å of vacuum between its images, keeping its symmetry, and wasn't tested for distortions or unstable vibrations. Its cell is converged to about 0.3% by its stress, with any steps made between relaxations in fixed cells.", "The space group and the ground state are the bulk crystal's, as are the sizes of the errors in the later notes, though their warnings about the method hold for the layer too."], "caution": "Some of these results are doubtful; see the notes after them.", "values": {"exfoliation_energy_meV_per_Å2": 21.7, "exfoliation_energy_meV_per_atom": 63, "layer_band_gap_eV": 0.0, "layer_states_at_fermi_level_per_eV_per_atom": 0.23, "layer_work_function_eV": 5.11, "layer_magnetic_order": "none", "layer_thickness_between_outermost_nuclei_Å": 9.21, "layer_strain_when_freed_percent": {"least": -1.3, "greatest": 2.0}, "layer_spacing_in_the_crystal_Å": 11.17, "shortest_contact_between_layers_Å": 3.47}, "structure": {"free_layer": {"layer_group_in_its_standard_setting": "p-1", "cell": {"a": 4.086, "b": 7.472, "gamma": 105.99}, "columns": ["element", "x", "y", "height_Å"], "atoms": [["In", 0.0224, 0.0479, -3.288], ["In", 0.9776, 0.9521, 3.288], ["Sn", 0.7358, 0.4764, -2.138], ["Sn", 0.2642, 0.5235, 2.138], ["Te", 0.6313, 0.2655, -4.604], ["Te", 0.3744, 0.7521, -3.195], ["Te", 0.1221, 0.2502, -0.765], ["Te", 0.8779, 0.7498, 0.765], ["Te", 0.6256, 0.2479, 3.195], ["Te", 0.3686, 0.7345, 4.604]], "relaxed_in": "r²SCAN+rVV10"}, "bulk_crystal": {"cell": {"a": 14.084, "b": 4.138, "c": 12.654, "beta": 118}, "sites": [["In", "4i", 0.1629, 0, 0.3106], ["Sn", "4i", 0.1786, 0, 0.8271], ["Te", "4i", 0.1532, 0, 0.0689], ["Te", "4i", 0.1757, 0, 0.591], ["Te", "4i", 0.5005, 0, 0.2741]], "relaxed_in": "r²SCAN+rVV10", "starting_structure": "a calculated one from the Alexandria database"}}, "ground_state": {"method": "r²SCAN+rVV10", "program": "dft", "energy_above_hull_meV_per_atom": 74, "magnetic_order": "none"}, "notes_on_the_results": {"notes": ["The shortest contact between the crystal's layers is In–Te, which may be partly a chemical bond, unlike those in the van der Waals crystals of our tests.", "The remaining notes are on the crystal's structure and ground state.", "Another structure of this formula, one built by analogy with a form of InSiTe₃, in space group P-31m, lies 9 meV per atom below the crystal."]}, "run_times": {"this_property": ["r²SCAN+rVV10 single point, 13 runs (10 atoms): from 16 s (112 k-points, cell with vacuum) to 85 s (672 k-points) on 16 vCPUs (AMD EPYC), summing to 9.0 min.", "r²SCAN+rVV10 relaxation in a fixed cell, 5 runs (10 atoms, 112 k-points, cell with vacuum): from 28 s to 67 s (both of those: 7 steps) on 16 vCPUs (AMD EPYC), summing to 3.4 min.", "r²SCAN+rVV10 single point with band energies (10 atoms, 112 k-points, bands at 198 k-points, cell with vacuum): 47 s on 16 vCPUs (AMD EPYC).", "Together these used 3.5 vCPU-hours."]}}